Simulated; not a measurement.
{"formula": "BaSnO3", "space_group": "Pm-3m", "property": "refractive index and optical absorption", "method": {"name": "r²SCAN by independent particles, moved to HSE06's gap, without excitons, local fields, phonons or spin–orbit coupling", "program": "dft", "known_error": "In our tests on 54 crystals with direct gaps over 1.2 eV, it missed the refractive index measured below the gap by 3% on average, while Abbe numbers were about a quarter too high, and absorption near the edge was often only half the measured."}, "notes": ["The onsets share the error of HSE06's gap. In our tests on 31 oxides and halides of Zn, Cd, Ga, In, Ge, Sn or Sb, HSE06's gap was nearly always narrower than the measured one, by 0.55 eV on average.", "The remaining notes are on the crystal's structure and ground state.", "The gap of an oxide of Zn, Cd, In or tetravalent Sn in r²SCAN is often half the real one."], "caution": "Some of these results are doubtful; see the notes after them.", "values": {"refractive_index_at_long_wavelengths": 2.0, "electronic_permittivity": 4.01, "refractive_index_at_589_nm": 2.06, "abbe_number": null, "onset_of_direct_absorption_at_1_per_μm_eV": 2.97, "onset_above_band_gap_eV": 0.46, "onset_of_direct_absorption_at_10_per_μm_eV": 5.55, "direct_absorption_at_589_nm_per_μm": 0, "efficiency_of_an_ideal_solar_cell_0.5_μm_thick_by_direct_absorption_percent": 4.0}, "measured": ["The measured electronic permittivity is about 4.3, for light of 0.75 eV, at room temperature, by spectroscopic ellipsometry, on a single crystal (Luo et al., arXiv:1204.4657, 2012).", "Measured: electronic permittivity 3.3 (cubic perovskite, single crystal).", "Measured: electronic permittivity 3.39 (cubic perovskite, single crystal, melt-grown, ellipsometry).", "Measured: electronic permittivity 4.3 (cubic perovskite, single crystal, 300 K, spectroscopic ellipsometry).", "Measured: refractive index 1.92 (single crystal, at 1800 nm, melt-grown).", "Measured: refractive index 2.07.", "Measured: refractive index 2.35 (cubic perovskite, single crystal, at 355 nm)."], "structure": {"cell": {"a": 4.131}, "sites": [["Ba", "1a", 0, 0, 0], ["Sn", "1b", 0.5, 0.5, 0.5], ["O", "3c", 0, 0.5, 0.5]], "relaxed_in": "r²SCAN", "starting_structure": "a calculated one from the Open Quantum Materials Database"}, "ground_state": {"method": "r²SCAN", "program": "dft", "energy_above_hull_meV_per_atom": 0, "magnetic_order": "none"}, "notes_on_the_results": {"notes": ["Every transition is moved up by 0.91 eV, which makes the least direct gap 2.95 eV, as in HSE06. The band gap in HSE06 is 2.51 eV, and without phonons nothing is absorbed between the two.", "The transition across r²SCAN's least direct gap, at Γ, is allowed: its Kane energy 2|p|²/m is 5.68 eV, as a mean over polarisations. That is summed over the 3 transitions within about 0.03 eV of the lowest.", "Up to 10 eV, the mean ε₂, smoothed, has a peak of 5.7 at 8.9 eV.", "The index rises by 0.0518 from 656 to 486 nm, for an Abbe number of 20.4, which doesn't count, since with phonons the crystal would absorb some of that light across its indirect gap.", "Sunlight (AM1.5G) offers 6.1 mA/cm² above the band gap of 2.51 eV, of which a film 500 nm thick on a mirror, with no reflection at its front, absorbs 2.0 by direct transitions. With only the radiative loss of a perfect absorber with that gap, a film's efficiency would be 4.0%. With so indirect a gap a real film also absorbs with a phonon's help, as silicon does, and could be far more efficient.", "Spin–orbit coupling, which is left out, narrows the least direct gap by 0.05 eV, and may move the onsets by as much.", "The remaining notes are on the crystal's structure and ground state.", "The crystal's relaxation began in space group Pnma with 20 atoms in the primitive cell, and ended within 0.03 Å of the higher symmetry of space group Pm-3m."]}, "run_times": {"this_property": ["HSE06 single point (5 atoms, 128 k-points): 6 s on 16 vCPUs (AMD EPYC).", "r²SCAN single point with independent-particle optics, 2 runs (5 atoms, 256 k-points): 4 s (1 k-point for the optics, 13 empty bands) and 17 s (21 empty bands) on 4 vCPUs (AMD EPYC).", "Together these used 3.0 vCPU-minutes."]}}